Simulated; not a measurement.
{"formula": "PdAu3F9", "space_group": "Cc", "property": "plasma frequency and Fermi velocity", "method": {"name": "r²SCAN", "program": "The DFT code and BoltzTraP2 26.3.1", "known_error": "In our tests on 28 metals, its plasma frequencies missed the measured ones by 13% in the median and were mostly too high, most of all in the magnets Fe and FeSn, at 1.7 and 2.6 times the measured."}, "notes": ["BoltzTraP2 interpolated the bands from 398 irreducible k-points. The sums over the Fermi surface are at 300 K, without spin–orbit coupling. The plasma frequency is Drude's, unscreened. All electrons are taken to have one mean free path λ, which isn't calculated. Correlations that make electrons heavier are left out."], "caution": "Some of these results are doubtful; see the notes after them.", "structure": {"cell": {"a": 14.232, "b": 7.771, "c": 9.27, "beta": 127.73}, "sites": [["Pd", "4a", 0, 0.1563, 0], ["Au", "4a", -0.0087, 0.3827, 0.6429], ["Au", "4a", 0.2341, 0.1292, 0.6316], ["Au", "4a", 0.3096, 0.4312, 0.6626], ["F", "4a", 0.0542, 0.1217, 0.2419], ["F", "4a", 0.0261, 0.4048, 0.0409], ["F", "4a", 0.1432, 0.2342, 0.709], ["F", "4a", 0.1634, 0.1231, 0.0832], ["F", "4a", 0.1663, 0.4694, 0.4197], ["F", "4a", 0.3417, 0.316, 0.414], ["F", "4a", 0.3381, 0.023, 0.5801], ["F", "4a", 0.4543, 0.4033, 0.9245], ["F", "4a", 0.4337, 0.3171, 0.2375]], "relaxed_in": "r²SCAN", "starting_structure": "a calculated one from the Alexandria database"}, "values": {"plasma_frequency_eV": 0.28, "rms_fermi_velocity_1e5_m_per_s": 1.01, "resistivity_times_mean_free_path_1e-16_ohm_m2": 682, "lowest_plasma_frequency_eV": 0.18, "highest_plasma_frequency_eV": 0.34, "resistivity_times_mean_free_path_along_best_axis_1e-16_ohm_m2": 493, "resistivity_times_mean_free_path_along_worst_axis_1e-16_ohm_m2": null}, "ground_state": {"method": "r²SCAN", "program": "dft", "energy_above_hull_meV_per_atom": 125, "magnetic_order": "none"}, "notes_on_the_results": {"notes": ["The plasma frequency is 0.34 eV along b, 0.30 at 3° from a and 0.18 at 3° from the normal to the ab plane, with a root mean square of 0.28. On their own k-mesh, these sums have 0.046 states per eV and atom at the Fermi level.", "The resistivity times λ is 493 × 10⁻¹⁶ Ω m² along b, 586 at 2° from a and 1500 at 2° from the normal to the ab plane, with a harmonic mean of 682. A product of over 999 isn't given as a value, since it is only rough, and the k-mesh's noise can make it far too low.", "A plasma frequency under 0.2 eV may be mostly the k-mesh's noise.", "In this method it has few carriers, whose number rests on a slight overlap of the bands, so these figures are only rough.", "The remaining notes are on the crystal's structure and ground state.", "The crystal's relaxation moved far from the starting structure.", "The ground state's bands, in r²SCAN, touch or overlap only slightly, and that functional can close a real gap."]}, "run_times": {"this_property": ["r²SCAN single point with band energies, 5 runs (26 atoms, 5×5×5 k-mesh): from 41 s (bands at 55 k-points) to 2.6 min (bands at 320 k-points) on 16 vCPUs (AMD EPYC), summing to 9.2 min.", "BoltzTraP2, band interpolation and Boltzmann transport, 3 runs (26 atoms, 4 bands): from 2 s (55 irreducible k-points) to 3 s (398 irreducible k-points) on 4 vCPUs (AMD EPYC), summing to 8 s.", "Together these used 2.4 vCPU-hours."]}}